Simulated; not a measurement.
{"formula": "MnSn3Te4", "space_group": "Cmmm", "property": "lattice thermal conductivity", "of": {"temperature_K": 300}, "method": {"name": "the phonons' Boltzmann equation with three-phonon, four-phonon and isotope scattering but none by electrons or spins, and wave-like tunnelling between branches, on forces from r²SCAN+rVV10", "program": "The DFT code, phono3py 4.13 and FourPhonon 1.3, with our own scripts for the force constants", "known_error": "In our tests near 300 K, some in PBEsol, crystals that were too anharmonic for this method or had imaginary modes came out at 0.3 to 4 times the measured value."}, "notes": ["The crystal is taken as perfectly ordered, and any mixing of its elements on one kind of site, as in a solid solution, would usually lower the conductivity, and greatly if their masses differ widely.", "An element's sites are numbered in the order in which the structure lists them.", "The supercells' electrons are smeared by 0.2 eV, which weakens any anomaly that comes from the Fermi surface.", "Wavevectors q are in the reciprocal axes of the conventional cell. After ≡ comes the shortest equivalent one.", "The values leave out spin–orbit coupling.", "The remaining notes are on the crystal's structure and ground state.", "r²SCAN+rVV10 can give a metal moments that are too large, or that the real one lacks, and can choose the wrong order."], "caution": "Some of these results are doubtful; see the notes after them.", "structure": {"cell": {"a": 8.782, "b": 12.381, "c": 4.392}, "sites": [["Mn", "2a", 0, 0, 0], ["Sn", "2b", 0.5, 0, 0], ["Sn", "4f", 0.25, 0.25, 0.5], ["Te", "4h", 0.2316, 0, 0.5], ["Te", "4i", 0, 0.239, 0]], "relaxed_in": "r²SCAN+rVV10", "starting_structure": "a calculated one from the Alexandria database"}, "values": {"conductivity_W_per_m_K": null}, "ground_state": {"method": "r²SCAN+rVV10", "program": "dft", "energy_above_hull_meV_per_atom": 37, "magnetic_order": "antiferromagnetic"}, "notes_on_the_results": {"notes": ["The conductivity isn't settled, since at 300 K the calculated widths of its phonons are on average 8.3% of their frequencies, and we trust this perturbation theory only up to 8%. Without four-phonon scattering, whose calculated rates are unsure once they are so high, the mean width would be 5.0%. The fitted force constants give no imaginary phonon.", "The solution itself came to 1.37 W/(m K), as a mean over directions. That and the figures below may be far off, and count as no values. In our tests, crystals that were too anharmonic mostly came out at 0.4 to 0.9 times their measured conductivities, but CuI at 4 times. The force constants were fitted to the forces in 68 randomly displaced supercells, without the long-range forces of Born charges, which need a gap.", "By direction, the solution came to 1.47 W/(m K) along a, 1.25 along b and 1.38 along c.", "The forces are those of the antiferromagnetic state that was calculated, at 0 K. Its spins then have less symmetry than the crystal, so the fit averages the force constants over their domains, and misses the harmonic forces by 2.9%. Heat that the spins carry is left out, and so is their scattering of phonons. That scattering would lower the lattice's part, above all where the spins are disordered. In r²SCAN+rVV10 the crystal has no gap, or one of under 0.1 eV. Heat that electrons carry, which is most of a good metal's, is left out, and so is their scattering of phonons. In our test, InAs, InSb and black phosphorus, whose calculated gaps are under 0.1 eV, came within 13% of their measured conductivities. Cu, TiC and θ-TaN came within 15% of the lattice's part in published calculations that have that scattering, but W was 4 times as high. Al was about 2 to 3.5 times as high as published even without it. TiN, HfN, TaC and NbC, which were checked for their high values, were 4 to 9 times as high as published lattice parts.", "The heat capacity is 1.37 MJ/(m³ K). In displacements as large as classical thermal motion's, the cubic forces are 26% of the harmonic ones. The strongest bonds set that figure, which says little of a loosely held atom. Over all the modes, most of which carry little heat, the phonons' widths are on average 8.3% of their frequencies, and would be 5.0% without four-phonon scattering. Four-phonon collisions make 23% of the scattering of those that carry the heat.", "Half of the heat is carried by phonons below 38 cm⁻¹, and nine tenths below 94, in a spectrum that reaches 148. Half is carried by free paths of over 7.7 nm, in modes that hold 2.7% of the heat capacity. Half is carried by phonons that are faster than 1.5 km/s, and half by those that live longer than 3.7 ps. These medians follow whichever modes still carry the heat, so more scattering can raise them.", "By frequency, in steps of 20 cm⁻¹ from zero, the shares of the heat are 21, 32, 15, 12, 12 and 5%, with 2% above 120. By branch, counted from the lowest at each wavevector, the first 6 carry 35, 19, 8, 2, 2 and 2%, and the other 18 together 32%.", "These are the 8 modes with the largest shares of the heat on this mesh of 1,530 wavevectors, each with its number of equivalent wavevectors, its frequency, speed and lifetime, and their joint share: branch 2 at q = (0, 1/5, 0), ×2, 9 cm⁻¹, 1.6 km/s, 150 ps, 1.8%; branch 1 at q = (1/9, 0, 0), ×2, 7 cm⁻¹, 1.6 km/s, 210 ps, 1.8%; branch 1 at q = (1/9, 1/5, 1/17), ×8, 13 cm⁻¹, 1.5 km/s, 63 ps, 1.8%; branch 1 at q = (0, 1/5, 0), ×2, 9 cm⁻¹, 1.6 km/s, 140 ps, 1.7%; branch 1 at q = (1/9, 0, 1/17), ×4, 10 cm⁻¹, 1.5 km/s, 110 ps, 1.7%; branch 1 at q = (0, 0, 1/17), ×2, 7 cm⁻¹, 1.6 km/s, 170 ps, 1.6%; branch 2 at q = (1/9, 0, 1/17), ×4, 10 cm⁻¹, 1.5 km/s, 93 ps, 1.4%; branch 1 at q = (2/9, 0, 1/17), ×4, 15 cm⁻¹, 1.5 km/s, 63 ps, 0.8%. The modes nearest Γ also stand for the longer waves that the mesh misses, so their shares, and those of the lowest frequencies, depend on the mesh. The four-phonon rates are sampled at random, so the lifetime and share of a mode that is scattered mostly that way can be far off.", "It would be 33% higher without four-phonon scattering, the same with one isotope of each element, and 1% lower by relaxation times, which treat every collision as resisting the flow. Tunnelling between modes gives 27% of it, or 0.36 W/(m K), which is left out of the shares of the heat above. Our own correction for the longest sound waves, which phono3py's mesh samples poorly, gives 5% of the conductivity. In grains of 100 nm, whose walls scatter every phonon, it is 1.20 W/(m K), or 88% as much. That includes 0.36 W/(m K) of tunnelling, which was calculated again with the walls' scattering added to the modes' widths. Of the heat in those grains, tunnelling aside, half is carried below 43 cm⁻¹ and nine tenths below 98, and the lowest three branches carry 56%. With tunnelling, the conductivity within such a grain is 1.29 W/(m K) along a, 1.09 along b and 1.21 along c. Tunnelling isn't calculated again for the mean values without four-phonon scattering and with one isotope of each element, but is held at 0.36 W/(m K).", "By the fitted force constants, the lowest optical mode at Γ is 39 cm⁻¹, moving the atoms mostly along c, with 68% of its kinetic energy on Sn (36% on Sn2 and 32% on Sn1) and 24% on Te (14% on Te1); and the lowest mode of the waves that double the cell, at the zone-boundary point q = (1, 0, 0) ≡ (0, 1, 0), is 31 cm⁻¹, moving the atoms mostly along a, with 57% of its kinetic energy on Sn (57% on Sn2) and 43% on Te (41% on Te2). Under 40 cm⁻¹ the fit can be off by tens of cm⁻¹, and can hide a weak instability. A mode can be low because its atoms are heavy, so these shares needn't show which atom is held most loosely.", "At 300 K its phonons are strongly damped. Heat then also shifts their frequencies, which is left out, and can change the value by a third or more.", "Its harmonic spectrum, by frozen waves, leaves it unsettled whether any mode is imaginary.", "The remaining notes are on the crystal's structure and ground state.", "The ground state's bands, in r²SCAN+rVV10, touch or overlap only slightly, and that functional can close a real gap."]}, "run_times": {"this_property": ["Drawing of randomly displaced supercells: 2 s on 4 vCPUs (AMD EPYC).", "r²SCAN+rVV10 single point, 72 runs (spin-polarised): from 35 s (48 atoms, 18 k-points) to 7.8 min (80 atoms, 12 k-points) on 16 vCPUs, summing to 2.7 h.", "phono3py and FourPhonon, phonon Boltzmann transport with three-phonon scattering and randomly sampled four-phonon processes, after a fit of force constants to given forces (8 atoms, 1,530 three-phonon q-points): 3.1 min on 16 vCPUs (Intel Xeon).", "Together these used 44 vCPU-hours."]}}